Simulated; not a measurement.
{"what": "The passage of one Co atom through graphene with a four-atom hole (one C and its three neighbours) whose 6 rim atoms each carry one H.", "series": ["Metals through graphene with a four-atom hole (one C and its three neighbours) whose 6 rim atoms each carry one H (the metal changes)", "Co through openings in graphene (the opening changes)"], "method": "Plane-wave PAW DFT in our DFT code, with a smooth cutoff about 510 eV, Gaussian smearing of 0.05 eV, a dipole correction and a search for lower electronic states at each minimum and top. Structures, and every value that names no other method, are from r²SCAN+rVV10 on a shifted 2×2 k-mesh, at its own lattice constant. The values of HSE06+rVV10, rev-vdW-DF2, RPBE are single points at those structures, and not their own minima or saddles. HSE06's rVV10 has our DFT code's own fitted damping. RPBE has no dispersion. Each value under energies includes the change that r²SCAN+rVV10 gave on a shifted 4×4 k-mesh. The periodic cell is neutral, with one guest, and the sheet free-standing, with no substrate, metal film or field. Energies are static, with no zero-point or thermal terms, and with collinear spin and no spin–orbit coupling.", "search": "The learned potential PET-MAD-S 1.6 proposed the structures: it dropped the atom on up to ten spots of each face (or of one, where they're alike) and put it at 16 random places in the sheet, all within 3.0 Å of the defect's middle, and relaxed 4 ways through, of which 1 had its minima relaxed in DFT. The minima and tops given here were then relaxed in r²SCAN+rVV10, with every atom free and the cell fixed, the tops by a climbing elastic band. The atom was also dropped into the widest channel, and straight over the potential's best landing, in r²SCAN+rVV10 itself. The path is the lowest over all those hops, which may be joined through copies by symmetry. Hops that looked far lower than the highest weren't climbed. No path was tried on which the atom stays behind in place of one of the sheet's, so a lower route may exist.", "lab_check": "The barriers are unchecked, as we found no measured one for a metal's passage through a known opening. Against related measurements, mostly on supported sheets or bulk crystals, r²SCAN+rVV10 missed two of our marks. Taking a top under the free atom's energy plus 0.3 eV as passable, it gave 4 of 5 reported outcomes (3 of them inferred with DFT's help), but not the only one that was blocked, Au at bilayer silica. For K on graphene it gave a binding 46% (0.46 eV) stronger, and a height just over 7% lower, than those on graphite, against marks of 25% and 7%. It met our marks on 6 bond lengths in graphene's holes (1.2% off on average; 4 are EXAFS fits of N-doped carbon powders) and on adatoms' sites and magnetism (5 of 6 right, but not Co's site).", "known_errors": "The search can miss a lower path or minimum. A second one, with other random starts and twice the effort, moved 5 of 58 random cases' barriers by over 0.1 eV: one down by 0.4 eV (53%), and four up by 8 to 14%. Another learned potential led DFT to a barrier over 0.1 eV lower in 2 of 27 (by 4 to 5%), and to such a deeper minimum in 1 of 28 (by 7% of its binding). Cells about twice as large moved 10 barriers by 0.05 eV on average (1.5% of their mean, but 45% of the smallest), and their binding energies by up to 7%, though the cases that depend most on the k-mesh weren't among them. In 4 cases VASP, on the same structures, differed by up to 0.02 eV in the barrier (at most 8%) and up to 0.13 eV in the binding energy (29% of that one).", "definitions": "A minimum counts if the guest has pulled none of the sheet's atoms from its place and lies within 3.8 Å of the defect's axis, or else only where no other was found. A landing is the lowest such one that an atom dropped from that side relaxed into, which can lie within the sheet, or at which the proposed paths stopped at over 0.5 Å from the middle on that side, if the way from there has the same top. A barrier is the path's top over that landing, so it leaves out the energy to get away again afterwards. The binding energy is the free atom's and the empty sheet's, less that of the deepest minimum that counts, which needn't lie on the path. A height is over the sheet's middle plane, as that lies about the atom. The solid metal is hcp Co.", "empty_sheet": {"cell": "C68H6", "unstrained_lattice_constant_A": 2.455, "faces_are_alike": true, "widest_straight_channel_radius_to_the_nuclei_A": 1.66, "buckling_A": 1.85, "cell_moment_muB": {"r²SCAN+rVV10": 2.0, "HSE06+rVV10": 2.0, "rev-vdW-DF2": 2.0, "RPBE": 2.0}, "work_function_of_the_upper_face_eV": 4.23, "about": "This is the lowest form that was found from starts near the plain cut. One whose atoms have hopped to other sites could be lower.", "largest_move_as_the_opening_relaxed_A": 1.59}, "free_atom_moment_muB": {"r²SCAN+rVV10": 3.0, "HSE06+rVV10": 3.0, "rev-vdW-DF2": 3.0, "RPBE": 3.0}, "outcome": "In r²SCAN+rVV10 the opening holds the atom 1.2 eV more tightly than the perfect sheet does, so getting away costs more than passing.", "energies": {"barrier_from_above_eV": {"r²SCAN+rVV10": 0.83, "HSE06+rVV10": 0.99, "rev-vdW-DF2": 0.72, "RPBE": 0.83}, "binding_energy_eV": {"r²SCAN+rVV10": 2.04, "HSE06+rVV10": 1.56, "rev-vdW-DF2": 2.41, "RPBE": 1.7}, "top_over_the_free_atom_eV": {"r²SCAN+rVV10": -1.21, "HSE06+rVV10": -0.57, "rev-vdW-DF2": -1.69, "RPBE": -0.87}, "deepest_minimum_over_the_solid_metal_eV": {"r²SCAN+rVV10": 2.86}, "top_over_the_solid_metal_eV": {"r²SCAN+rVV10": 3.69}, "deepest_minimum_over_an_adatom_on_the_perfect_sheet_eV": {"r²SCAN+rVV10": -1.21, "HSE06+rVV10": -1.28, "rev-vdW-DF2": -1.63, "RPBE": -1.56}, "top_over_an_adatom_on_the_perfect_sheet_eV": {"r²SCAN+rVV10": -0.38, "HSE06+rVV10": -0.29, "rev-vdW-DF2": -0.91, "RPBE": -0.73}}, "agreement": {"barrier_from_above": "The 4 functionals span 0.27 eV (33% of r²SCAN+rVV10's value), and agree on the sign.", "binding_energy": "The 4 functionals span 0.85 eV (42% of r²SCAN+rVV10's value), and agree on the sign.", "top_over_the_free_atom": "The 4 functionals span 1.12 eV (93% of r²SCAN+rVV10's value), and agree on the sign."}, "rates": {"about": "log₁₀ of the passages a second of an atom at the upper landing, by Arrhenius's law with an assumed, and not calculated, attempt frequency of 10¹³ per second. It leaves out getting away on the far side, and the atom's leaving by easier ways.", "at_100_C": {"r²SCAN+rVV10": 1.8, "HSE06+rVV10": -0.4, "rev-vdW-DF2": 3.3, "RPBE": 1.8, "spread_in_decades": 3.6}, "at_400_C": {"r²SCAN+rVV10": 6.8, "HSE06+rVV10": 5.6, "rev-vdW-DF2": 7.6, "RPBE": 6.8, "spread_in_decades": 2.0}}, "landing_from_above": {"height_A": 1.18, "nearest_neighbours_A": {"C": [2.0, 2.0, 2.07, 2.07, 2.17]}, "guest_hirshfeld_moment_muB": 1.76, "guest_bader_charge_e": 0.67, "largest_move_of_a_sheet_atom_A": 1.87, "cell_moment_muB": {"r²SCAN+rVV10": 1.0, "HSE06+rVV10": 1.0, "rev-vdW-DF2": 1.0, "RPBE": 1.0}, "work_function_of_the_upper_face_eV": 3.99}, "top_of_the_path": {"height_A": -0.6, "nearest_neighbours_A": {"H": [1.84], "C": [1.97, 2.0, 2.08]}, "guest_hirshfeld_moment_muB": 1.35, "guest_bader_charge_e": 0.69, "largest_move_of_a_sheet_atom_A": 0.54, "cell_moment_muB": {"r²SCAN+rVV10": 1.0, "HSE06+rVV10": 1.0, "rev-vdW-DF2": 1.0, "RPBE": 0.98}, "work_function_of_the_upper_face_eV": 4.07, "energy_of_bending_the_sheet_alone_eV": 0.76}, "path": {"about": "From above to below, in r²SCAN+rVV10, without the finer mesh. Energies count from the landing from above, and the images' include the smearing's entropy.", "steps": [{"minimum_eV": 0.0, "height_A": 1.18, "nearest_neighbours_A": {"C": [2.0, 2.0, 2.07, 2.07, 2.17]}}, {"hop": "climbed", "top_eV": 0.73, "images_height_A": [1.18, 0.85, 0.55, 0.02, -0.05, -0.26, -0.38], "images_eV": [0.0, 0.24, 0.69, 0.62, 0.73, 0.61, 0.54], "images_cell_moment_muB": [1.0, 1.0, 1.0, 1.0, 1.0, 1.0, 1.0], "its_dips_relaxed": [{"minimum_eV": 0.59, "height_A": 0.02, "nearest_neighbours_A": {"H": [1.88], "C": [1.91, 1.91]}}]}, {"minimum_eV": 0.54, "height_A": -0.38, "nearest_neighbours_A": {"H": [1.83], "C": [1.86, 1.95]}}, {"hop": "a copy of another by symmetry", "top_eV": 0.84, "images_height_A": [-0.38, -0.6, -0.61, -0.23, 0.07], "images_eV": [0.47, 0.84, 0.79, 0.63, 0.59], "images_cell_moment_muB": [1.0, 1.0, 1.0, 1.0, 1.0]}, {"minimum_eV": 0.59, "height_A": -0.07, "nearest_neighbours_A": {"H": [1.88], "C": [1.9, 1.92]}}, {"hop": "climbed", "top_eV": 0.84, "images_height_A": [-0.07, 0.23, 0.61, 0.6, 0.38], "images_eV": [0.59, 0.63, 0.79, 0.84, 0.47], "images_cell_moment_muB": [1.0, 1.0, 1.0, 1.0, 1.0]}, {"minimum_eV": 0.54, "height_A": 0.38, "nearest_neighbours_A": {"H": [1.83], "C": [1.86, 1.95]}}, {"hop": "a copy of another by symmetry", "top_eV": 0.73, "images_height_A": [0.38, 0.26, 0.05, -0.02, -0.55, -0.85, -1.18], "images_eV": [0.54, 0.61, 0.73, 0.62, 0.69, 0.24, 0.0], "images_cell_moment_muB": [1.0, 1.0, 1.0, 1.0, 1.0, 1.0, 1.0], "its_dips_relaxed": [{"minimum_eV": 0.59, "height_A": -0.02, "nearest_neighbours_A": {"H": [1.88], "C": [1.91, 1.91]}}]}, {"minimum_eV": 0.0, "height_A": -1.18, "nearest_neighbours_A": {"C": [2.0, 2.0, 2.07, 2.07, 2.17]}}], "crosses_this_far_from_the_axis_A": 0.9}, "structures": {"about": "Cartesian positions in Å, from r²SCAN+rVV10, of the guest and of 24 of the sheet's atoms about its way.", "cell": [[14.728, 0.0, 0.0], [-7.364, 12.755, 0.0], [0.0, 0.0, 14.0]], "empty": ["C -1.37 2.21 0.92", "C -1.26 3.55 0.54", "C 1.23 -2.29 -0.92", "C 2.45 -2.87 -0.54", "C 2.52 0.05 -0.02", "C 3.68 -0.70 -0.20", "C 1.30 2.16 0.02", "C 2.51 1.45 0.00", "C -0.01 4.25 0.35", "C 1.24 3.54 0.20", "C -3.67 -0.69 0.25", "C -3.65 -2.11 0.00", "C -2.43 -2.83 -0.25", "C -2.55 0.05 0.67", "C -3.72 2.15 0.33", "C -2.54 1.46 0.68", "C -1.23 -2.23 -0.67", "C -0.01 -2.93 -0.68", "H -1.23 -1.19 -0.97", "H -1.65 -0.47 0.97", "H -0.54 1.70 1.38", "H 0.41 1.59 -0.18", "H 1.58 -0.44 0.17", "H 1.20 -1.31 -1.38"], "landing_from_above": ["Co 2.12 -1.22 0.61", "C -1.31 2.17 0.71", "C -1.24 3.53 0.38", "C 1.17 -2.25 -0.82", "C 2.45 -2.88 -0.58", "C 2.54 0.12 -0.83", "C 3.72 -0.68 -0.59", "C 1.33 2.22 -0.48", "C 2.52 1.52 -0.47", "C 0.00 4.24 0.17", "C 1.24 3.55 -0.05", "C -3.68 -0.70 0.38", "C -3.67 -2.12 0.18", "C -2.46 -2.85 -0.04", "C -2.54 0.05 0.71", "C -3.72 2.15 0.40", "C -2.51 1.45 0.64", "C -1.26 -2.26 -0.48", "C -0.05 -2.94 -0.46", "H -1.27 -1.24 -0.82", "H -1.62 -0.46 0.99", "H -0.41 1.64 0.98", "H 0.44 1.72 -0.83", "H 1.87 -0.11 -1.65", "H 1.04 -1.57 -1.64"], "top_of_the_path": ["Co -0.95 0.58 -0.22", "C -1.31 2.18 0.92", "C -1.23 3.56 0.47", "C 1.22 -2.33 -0.99", "C 2.45 -2.88 -0.61", "C 2.52 0.06 -0.21", "C 3.68 -0.70 -0.31", "C 1.31 2.17 -0.19", "C 2.51 1.45 -0.14", "C -0.01 4.25 0.25", "C 1.23 3.54 0.09", "C -3.69 -0.71 0.32", "C -3.65 -2.11 0.05", "C -2.42 -2.82 -0.19", "C -2.54 0.02 0.80", "C -3.72 2.15 0.39", "C -2.54 1.46 0.79", "C -1.23 -2.23 -0.64", "C 0.00 -2.93 -0.67", "H -1.26 -1.21 -1.08", "H -1.85 -0.52 1.46", "H -0.55 1.86 1.64", "H 0.45 1.69 -0.68", "H 1.56 -0.41 -0.10", "H 1.19 -1.37 -1.48"]}, "run_times": ["relaxation with r²SCAN+rVV10 in our DFT code (2 atoms): 4 s on 8 vCPUs (AMD EPYC).", "starting structures, relaxed by the learned potential PET-MAD-S 1.6 (74 atoms): 132 s on 4 vCPUs (AMD EPYC).", "r²SCAN+rVV10 relaxations in our DFT code, with searches for lower electronic states, 21 runs (74 to 75 atoms): 181 to 822 s each on 16 vCPUs (AMD EPYC).", "a search for resting places and paths, by the learned potential PET-MAD-S 1.6 (75 atoms): 339 s on 8 vCPUs (AMD EPYC).", "r²SCAN+rVV10 climbing elastic band in our DFT code, with a search for lower electronic states at its top, 3 runs (75 atoms): 1,438 to 1,669 s each on 16 vCPUs (AMD EPYC).", "single points in our DFT code, with searches for lower electronic states, by r²SCAN+rVV10, rev-vdW-DF2, RPBE, 4 runs (1 to 75 atoms): 174 to 763 s each on 16 vCPUs (AMD EPYC).", "HSE06+rVV10 single point in our DFT code, started from r²SCAN+rVV10's, with searches for lower electronic states, 4 runs (1 to 75 atoms): 28 to 47 s each on one H200.", "single points in our DFT code, with searches for lower electronic states, by r²SCAN+rVV10 (74 atoms): 108 s on 16 vCPUs (AMD EPYC).", "r²SCAN+rVV10 relaxation of the solid metal in our DFT code (2 atoms): 12 s on 8 vCPUs (AMD EPYC)."]}